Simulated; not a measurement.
{"formula": "V2Fe3Ru3", "space_group": "R3m", "property": "orbital make-up of the electronic states", "method": {"name": "r²SCAN, with Löwdin's projections of the states", "program": "our DFT code", "known_error": "In our tests on 61 crystals, our DFT code and VASP agreed within 0.05 eV on a centre and 1 point on a share nine times in ten, but another choice of orbitals often changes a share by 10 to 60% of itself, and typically moves a centre by 0.1 eV, or by 0.3 for an early metal's d and 0.7 for a metal's p."}, "notes": ["Our DFT code projects the states on free atoms' orbitals, made orthogonal by Löwdin's method, and our own script averages over energy, so counts and shares are approximate.", "A shell's centre is the mean energy of the middle 80% of its filled states, over all its element's atoms, and its marks are the means around their 10% and 90% points. Its count includes its share of the bonds, so a formally empty shell has one too.", "Energies are from the Fermi level, and states are counted down to −12 eV, or −17 for V 3d. A shell may have gaps between its marks, so its centre is a mean and needn't be a level. Weight in a distant band can pull a mark far out, and the centre too.", "Densities of states are of both spins, and are converged to about 5%, except beside narrow peaks and in dips. Those at the Fermi level are averaged over about 0.1 eV, so beside a steep edge they take in its tail.", "The rest of the states lies in shells that aren't named, such as most elements' outer s, or in no orbital, as between the atoms. Most metals' empty p shells aren't projected on, so their neighbours' counts and shares take in part of that weight.", "The remaining notes are on the crystal's structure and ground state.", "r²SCAN puts the magnetic metals Cr, Fe and Co too low in energy beside many of their compounds, so one that has been made can seem unstable, most of all where that element is among its competing phases.", "r²SCAN can give a metal moments that are too large, or that the real one lacks, and can choose the wrong order."], "caution": "The crystal's structure or ground state is in some doubt; see the notes after the results.", "structure": {"cell": {"a": 4.186, "c": 20.489}, "sites": [["V", "3a", 0, 0, 0], ["V", "3a", 0, 0, 0.4983], ["Fe", "3a", 0, 0, 0.124], ["Fe", "3a", 0, 0, 0.2469], ["Fe", "3a", 0, 0, 0.7507], ["Ru", "3a", 0, 0, 0.3748], ["Ru", "3a", 0, 0, 0.6246], ["Ru", "3a", 0, 0, 0.8736]], "relaxed_in": "r²SCAN", "starting_structure": "a calculated one from the Alexandria database"}, "values": {"filled_shells": {"V 3d": {"electrons_per_atom": 3.8, "centre_eV": -2.52, "lower_mark_eV": -4.8, "upper_mark_eV": -0.7}, "Fe 3d": {"electrons_per_atom": 6.6, "centre_eV": -3.13, "lower_mark_eV": -5.1, "upper_mark_eV": -1.0}, "Ru 4d": {"electrons_per_atom": 7.4, "centre_eV": -3.04, "lower_mark_eV": -5.1, "upper_mark_eV": -1.1}}, "states_at_the_fermi_level_per_eV_per_atom": 0.22, "mean_states_per_eV_per_atom_in_ranges_from_the_fermi_level": {"−1.5 to 0 eV": 0.9, "−0.3 to 0 eV": 0.38, "0 to 0.3 eV": 0.37, "0 to 1.5 eV": 1.13}, "shares_at_the_fermi_level_percent": {"V 3d": 34, "Fe 3d": 28, "Ru 4d": 20, "the rest": 19}, "states_at_the_fermi_level_per_eV_per_atom_of_its_element": {"V 3d": 0.3, "Fe 3d": 0.16, "Ru 4d": 0.12}}, "ground_state": {"method": "r²SCAN", "program": "our DFT code", "energy_above_hull_meV_per_atom": 15, "magnetic_order": "ferrimagnetic"}, "notes_on_the_results": {"notes": ["Within 1.5 eV of the Fermi level the density of states, per eV and atom and averaged over about 0.1 eV, is highest (1.85) at +1.25 eV. Within 1.5 eV of the Fermi level it is lowest (0.22) at the Fermi level.", "The remaining notes are on the crystal's structure and ground state.", "The ground state leaves out spin–orbit coupling, which is strong on Ru, and can change or remove the moments, and with them the order and any gap."]}, "run_times": {"this_property": ["Our DFT code, r²SCAN single point with density of states (8 atoms, 10×10×10 k-mesh, 18×18×18 k-mesh for the density of states, spin-polarised): 2.3 min on 16 vCPUs (AMD EPYC)."]}}